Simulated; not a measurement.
{"material": "amorphous Si₈₃La₁₇ oxide", "family": "silicate glasses and oxynitrides", "design": {"base": "Si", "second": "La", "second_percent": 17, "third": null, "third_percent": 0, "fourth": null, "fourth_percent": 0, "nitrogen": 0}, "nominal_atomic_percent": {"La": 5.83, "O": 65.69, "Si": 28.47}, "method": "The learned potential PET-MAD-S 1.6 cooled 6 melts of about 102 atoms (starting temperature 3900 to 4300 K) at 85 to 96 K/ps, with its pressure corrected to DFT's, to 45% of their starting temperature, and then to 300 K in a few ps. r²SCAN+rVV10 then relaxed each glass's atoms and volume at 0 K. Springs kept the hot anions from pairing. So fast a quench leaves more disorder than a real glass has, and the composition may really crystallise or unmix. VASP then calculated the cells in r²SCAN+rVV10 at one k-point, without spin. A cell counts as relaxed if no force is over 0.15 eV/Å. A learned potential proposes how the ions follow a strain or a field, and directions in which it slides are pinned. That can leave one cell's modulus a fifth too high. The moduli are Voigt's averages, an upper bound. Neighbours are counted within 1.32 times the cation's usual distance to its three nearest anions, and their means are over the cations. The mean bond length averages each kind of bond's median. The formation energy is from the elements' crystals and molecules, whose runs had their own cutoff and k-meshes, with no correction. ε∞ and the Born charges are plain r²SCAN's. The spectrum is VASP's r²SCAN+U, with a U of 3 eV on La's 4f shell, in Dudarev's form. It is of independent electrons on a 2×2×2 mesh, with the empty bands raised by HSE06's shift from r²SCAN+U's levels. Tauc's line is fitted where α is 30,000 to 200,000 per cm, and no gap is given where it ends well below the cells' lowest transitions. The index is at 633 nm, from ε∞ in a finite field, with that spectrum's dispersion.", "check_against_measurements": {"summary": "Against measurements on dense films and bulk glasses of oxides and oxynitrides, this method's mean error, and its root-mean-square error in a change, were: density 1% low and 5% (45 cases); Young's modulus 18% low and 21% (29 cases); index 1% high and 3% (34 cases); dielectric constant κ 3% low and 37% (76 cases); Tauc gap 13% low and 23% (31 cases, and 1 with no value). Over amorphous materials of all sorts, they were 1% high and 2% for 50 bond lengths, and 1% high and 13% for 53 coordination numbers. No formation energy or thermal conductivity was compared. Those cases had no U on La, so the Tauc gap and the index with it haven't been compared with measurements.", "properties": {"density": {"bar": "met", "least_change_taken_as_resolved": "12%"}, "Young's modulus": {"bar": "missed, with an error in a change of 21% (23% among films), against a bar of 11% and 64% for predicting no change", "least_change_taken_as_resolved": "26%"}, "refractive index": {"bar": "missed, with an error in a change of 4.1% among films, against a bar of 3.5% and 19% for predicting no change", "least_change_taken_as_resolved": "7%"}, "dielectric constant κ": {"bar": "missed, with an error in a change of 37% (45% among films), against a bar of 15% and 90% for predicting no change", "least_change_taken_as_resolved": "45%"}, "Tauc gap": {"bar": "missed, with an error in a change of 23%, against a bar of 9% and 39% for predicting no change", "least_change_taken_as_resolved": "26%"}, "mean bond length": {"bar": "missed, with an error in a change of 2.7% among films, against a bar of 2% and 22% for predicting no change", "least_change_taken_as_resolved": "4%"}, "mean coordination number": {"bar": "missed, with an error in a change of 13% (15% among films), against a bar of 10% and 69% for predicting no change", "least_change_taken_as_resolved": "17%"}}}, "density_g_per_cm3": {"mean": 3.025, "standard_error": 0.041, "cells": 6}, "youngs_modulus_gpa": {"mean": 67.58, "standard_error": 4.083, "cells": 6}, "refractive_index": {"mean": 1.578, "standard_error": 0.007, "cells": 4}, "static_dielectric_constant": {"mean": 6.245, "standard_error": 0.225, "cells": 4}, "tauc_gap_ev": {"mean": 6.695, "standard_error": 0.086, "cells": 4}, "mean_coordination": {"mean": 4.44, "standard_error": 0.039, "cells": 6}, "mean_bond_length_angstrom": {"mean": 1.845, "standard_error": 0.008, "cells": 6}, "formation_energy_ev_per_atom": {"mean": -3.113, "standard_error": 0.004, "cells": 6}, "reuss_lower_bound_on_youngs_modulus_gpa": 60.222, "neighbours": {"La": {"O": {"number": 6.556, "median_distance_angstrom": 2.497}}, "O": {"La": {"number": 0.59, "median_distance_angstrom": 2.497}, "Si": {"number": 1.73, "median_distance_angstrom": 1.623}}, "Si": {"O": {"number": 4.0, "median_distance_angstrom": 1.623}}}, "spectrum": {"note": "Near and below the gap it includes the defect states that so fast a quench leaves.", "photon_energy_ev": [5.7, 6.2, 6.7, 7.2, 7.7, 8.2, 8.7, 9.2, 9.7], "epsilon_2": [0.0, 0.004, 0.048, 0.132, 0.391, 0.874, 1.225, 1.444, 1.591]}, "notes_on_the_results": {"remarks": ["HSE06's highest filled and lowest empty levels at Γ, which may be a defect's, lie 6.29, 5.55, 6.01, 6.00 eV apart in the cells. It puts the six levels on each side of the gap 1.16 eV further apart, on average, than r²SCAN+U does.", "Tauc's line is fitted to the cells' mean r²SCAN+U spectrum of independent electrons, raised by that much, where α is 30,000 to 200,000 cm⁻¹. α first reaches 10,000 cm⁻¹ at 6.75 eV and 100,000 cm⁻¹ at 7.90 eV.", "The cells' own indices are 1.582, 1.558, 1.589, 1.582, and those cells' mean density is 3.018 g/cm³."]}, "run_times": ["melt and quench on the learned potential PET-MAD-S 1.6 (with VASP's single points, to correct its pressure), 6 runs (99 to 102 atoms): 3,174 to 8,653 s each on 4 vCPUs (AMD EPYC, Intel Xeon).", "r²SCAN+rVV10 relaxation in VASP, 6 runs (99 to 102 atoms): 414 to 1,107 s each on 16 vCPUs (AMD EPYC, Intel Xeon).", "r²SCAN response to a field in VASP, 4 runs (99 to 102 atoms): 1,053 to 1,669 s each on 16 vCPUs (AMD EPYC, Intel Xeon).", "r²SCAN response to a field in VASP (again, by damped steps, as the Born charges had missed their sum rule), 3 runs (99 to 102 atoms): 1,360 to 2,414 s each on 16 vCPUs (AMD EPYC, Intel Xeon).", "r²SCAN+rVV10 force constants in VASP, 4 runs (99 to 102 atoms): 517 to 941 s each on 16 vCPUs (AMD EPYC, Intel Xeon).", "r²SCAN+rVV10 elastic constants in VASP, 6 runs (99 to 102 atoms): 922 to 2,128 s each on 16 vCPUs (AMD EPYC, Intel Xeon).", "HSE06 levels in VASP, 4 runs (99 to 102 atoms): 158 to 384 s each on 16 vCPUs (AMD EPYC, Intel Xeon).", "r²SCAN+U levels in VASP, 4 runs (99 to 102 atoms): 137 to 208 s each on 4 vCPUs (AMD EPYC, Intel Xeon).", "r²SCAN+U optical spectrum in VASP, 4 runs (99 to 102 atoms): 625 to 807 s each on 16 vCPUs (AMD EPYC, Intel Xeon)."]}